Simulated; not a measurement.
{"formula": "BaHgIn3", "space_group": "I4mm", "property": "optical response and colour of a metal", "method": {"name": "r²SCAN", "program": "dft", "known_error": "In our tests on 21 metals, its reflectance near 633 nm missed the measured one by 4 percentage points in the median, but by 19 to 28 in copper, TiN and AuAl₂, and in an earlier test by 38 in VN."}, "notes": ["The spectrum is that of independent particles, without local fields or spin–orbit coupling. The free electrons' damping isn't calculated, but taken as 0.1 eV. The transitions between bands are smeared by 0.1 eV, and their lifetimes, which would smooth peaks and dips, are left out.", "A reflectance is a flat surface's at normal incidence, and the colour is that of its mirror reflection in daylight. They and ε are means over polarisations. The film is free-standing and has that mean ε, and the sunlight is AM1.5G. The sphere is far smaller than the wavelength, and a value for a range is a mean over photon energy. The dip is the lowest clear local minimum from 390 to 750 nm, and its place is only rough.", "The lowest plasmon is taken as the first energy at which ε₁ rises through zero with an ε₂ under 2, or under 5 if that zero is sharp. The strongest peak of energy loss can lie far higher. Over 8 eV ε₁ often grazes zero, so the plasmon can be many eV wide, and another zero could have counted. Its energy hasn't been tested against measurement."], "values": {"unscreened_plasma_energy_of_free_electrons_eV": 5.08, "least_unscreened_plasma_energy_over_polarisations_eV": 3.9, "polarisation_of_plasmon_and_onset": "across c", "lowest_plasmon_eV": 9.7, "interband_onset_eV": null, "reflectance_percent": {"450 nm": 62, "550 nm": 57, "633 nm": 57, "650 nm": 58}, "permittivity_at_633_nm": {"ε1": -3.3, "ε2": 20}, "dip_in_reflectance": {"wavelength_nm": 580, "reflectance_percent": 56}, "interband_ε2": {"0.5 eV": 31, "0.75 eV": 17, "1 eV": 18, "1.25 eV": 24, "1.5 eV": 31, "2 eV": 20, "3 eV": 13, "5 eV": 4.0}, "plasmonic_quality_−ε1/ε2_at_633_nm": 0.16, "colour_CIELAB": {"L*": 81, "a*": 0, "b*": -4, "C*": 4}, "sunlight_absorbed_by_an_opaque_piece_percent": 38, "daylight_through_a_10_nm_film_percent": 20, "width_of_hyperbolic_range_eV": 0.0, "absorption_of_a_small_sphere_in_water_um2_per_um3": {"400 to 700 nm": 14, "700 to 1350 nm": 5.2}, "mean_interband_ε2_from_800_to_2500_nm": 23}, "structure": {"cell": {"a": 4.895, "c": 12.289}, "sites": [["Ba", "2a", 0, 0, 0], ["Hg", "2a", 0, 0, 0.3889], ["In", "2a", 0, 0, 0.6174], ["In", "4b", 0, 0.5, 0.2558]], "relaxed_in": "r²SCAN", "starting_structure": "a calculated one, made by putting other elements into a structure from the Materials Project or the Crystallography Open Database and relaxing it with the learned potential PET-OMat"}, "ground_state": {"method": "r²SCAN", "program": "dft", "energy_above_hull_meV_per_atom": 0, "magnetic_order": "none"}, "notes_on_the_results": {"notes": ["The free electrons' plasma energy is 5.08 eV (5.6 across c and 3.9 along c). The plasmon is given for light polarised across c, where the crystal conducts best. That polarisation's ε₁ first rises through zero at 1.15 eV, but with an ε₂ of 19 that is too damped to count as a plasmon. The lowest zero that is sharp, or has little loss, is the plasmon at 9.70 eV.", "Up to 8 eV, the mean ε₂ of the transitions between bands has a local peak of 34 at 1.4 eV. For light polarised across c, the ε₂ of the transitions between bands is already over 1 at 0.3 eV, the lowest energy that is looked at, so no onset is given. A clear window, in which it stays under 1 just above the plasmon, is looked for only where the plasmon lies under 5 eV.", "The absorption of a small sphere of it in water has no strong, clear peak between 0.5 and 5 eV, but rises to 114 μm² per μm³ by 5 eV. The sphere's plasmon needs ε₁ near −3.5 and a small ε₂.", "From 1.40 eV to 1.81 eV, ε₁ is negative for one polarisation and positive for another, and that is the widest of several such stretches. But to count as hyperbolic it has to be larger in size than ε₂ in both, and no such range is 0.05 eV wide. Within that stretch it comes nearest at 1.47 eV, where ε is −8.9 + 36i across c and 7.2 + 29i along c."]}, "run_times": {"this_property": ["r²SCAN single point with independent-particle optics (5 atoms, 400 k-points, 200-point k-mesh for the optics, 81 bands, k·p interpolation between the k-points): 60 s on 4 vCPUs (Intel Xeon)."]}}